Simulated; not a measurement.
{"formula": "BaBi2F8", "space_group": "C2/m", "property": "lattice thermal conductivity", "of": {"temperature_K": 300}, "method": {"name": "the phonons' Boltzmann equation by relaxation times, with three-phonon and isotope scattering, and wave-like tunnelling between branches, on forces from r²SCAN", "program": "The DFT code and phono3py 4.13, with our own scripts for the force constants", "known_error": "In our tests near 300 K, some in PBEsol, crystals that were too anharmonic for this method or had imaginary modes came out at 0.3 to 4 times the measured value."}, "notes": ["The crystal is taken as perfectly ordered, and any mixing of its elements on one kind of site, as in a solid solution, would usually lower the conductivity, and greatly if their masses differ widely.", "An element's sites are numbered in the order in which the structure lists them.", "Wavevectors q are in the reciprocal axes of the conventional cell. After ≡ comes the shortest equivalent one.", "The vibrations are calculated without spin–orbit coupling, which can shift them with such heavy atoms.", "The remaining notes are on the crystal's structure and ground state.", "Without spin–orbit coupling, the gap in r²SCAN of a compound of Pb, Bi or Po can be far wider than the real one, as it is in PbTe and Bi₂Te₃.", "With spin–orbit coupling a gap in r²SCAN is usually too narrow, so it needn't be nearer the real one than the gap without."], "caution": "Some of these results are doubtful; see the notes after them.", "values": {"conductivity_W_per_m_K": null}, "structure": {"cell": {"a": 7.189, "b": 10.806, "c": 4.374, "beta": 100.86}, "sites": [["Ba", "2a", 0, 0, 0], ["Bi", "4h", 0, 0.3235, 0.5], ["F", "4g", 0, 0.2511, 0], ["F", "4i", 0.3826, 0, 0.2082], ["F", "8j", 0.1857, 0.1365, 0.5649]], "relaxed_in": "r²SCAN", "starting_structure": "a calculated one, made by putting other elements into a structure from the Materials Project or the Crystallography Open Database and relaxing it with the learned potential PET-OMat"}, "ground_state": {"method": "r²SCAN", "program": "dft", "energy_above_hull_meV_per_atom": 4, "magnetic_order": "none"}, "notes_on_the_results": {"notes": ["The conductivity isn't settled, since the fitted force constants give imaginary phonons, among them one of 13i cm⁻¹ at q = (1, 0, 1/2) ≡ (0, 1, 1/2) (in the Brillouin zone of C2/m), with 92% of its kinetic energy on F (43% on F1 and 40% on F3), so the crystal may be unstable at 0 K in this method, though the error from the fit or the k-points can be as large in a soft mode.", "With the imaginary modes simply left out, phono3py gives 1.2 W/(m K) at 300 K, as a mean over directions, with principal values from 1.0 to 1.3. That is by relaxation times and tunnelling, and without four-phonon scattering. It may be far off, and counts as no value. In our test in DFT, five real crystals with modes of up to 110i cm⁻¹ came out at 0.3 to 1.9 times their measured conductivities.", "A separate calculation of its harmonic spectrum, by frozen waves, found no imaginary mode at its own wavevectors."]}, "run_times": {"this_property": ["Drawing of randomly displaced supercells: 2 s on 4 vCPUs (AMD EPYC).", "r²SCAN single point, 100 runs: from 10 s (33 atoms, 4 k-points) to 25 s (44 atoms, 2×2×2 k-mesh) on 4 vCPUs (AMD EPYC), summing to 29 min.", "r²SCAN single point, 32 runs: from 8 s to 12 s (both of those: 55 atoms, 2×2×2 k-mesh) on 16 vCPUs (AMD EPYC), summing to 5.2 min.", "r²SCAN DFPT permittivity and Born charges with their ground state (11 atoms, 72 k-points, further k-points of its own for the field's response): 15 s on 16 vCPUs (AMD EPYC).", "phono3py, harmonic phonons, after a fit of force constants to given forces (11 atoms, 770 q-points): 86 s on 16 vCPUs (AMD EPYC).", "phono3py, phonon Boltzmann transport by relaxation times with three-phonon scattering, after a fit of force constants to given forces (11 atoms, 770 q-points): 4.3 min on 16 vCPUs (AMD EPYC).", "Together these used 4.9 vCPU-hours."]}}